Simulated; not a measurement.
{"defect": "interstitial N", "place": "0.9 Å into the Si₀.₇₅Ge₀.₂₅ from interface 2, strained Si₀.₇₅Ge₀.₂₅(001) under SiO₂", "stack": "SiO₂ on strained Si₀.₇₅Ge₀.₂₅(001)", "series": ["an interstitial at one place by the interface (at atom O205) in a stack of SiO₂ on strained Si₀.₇₅Ge₀.₂₅(001), by its element"], "model": "The clean cell has 208 atoms and is 10.9 × 10.9 Å in the plane. It repeats 18 Å of Si₀.₇₅Ge₀.₂₅ and 12 Å of amorphous SiO₂, with no vacuum. In the plane the Si₀.₇₅Ge₀.₂₅ has r²SCAN's lattice constant of Si (a = 5.444 Å). The alloy is ordered, but its atoms that bond to the film's anions are all Si, and so are those that bear H. Its band edges are those of a 16-atom cell of another order, which in r²SCAN lay within 0.06 eV (about 10% of the gap) of the mean of six random 64-atom ones. The film is one small, fully bonded network of about 2.2 g/cm³, which stands in for the glass. The channel's atoms with one, two and three bonds to O number 2, 5 and 2 at interface 1, and 2, 5 and 0 at interface 2. The cell has the bonds of a model of SiO₂ on Si(001). That is one of 48 networks that were annealed by switching bonds under a model of springs, with six H atoms on chosen sorts of site. The learned potential PET-MAD relaxed the lowest, and r²SCAN chose among eight for a low energy, a clean gap, a small field in the channel and a usual density. The cell was aged until 47 anneals and pushes with PET-MAD proposed nothing that r²SCAN put 0.01 eV lower. r²SCAN then relaxed its atoms and its period. A real interface has many local structures, and this is only one. The disorder of so small a cell leaves a built-in field of about 0.5 V/nm in the film, in HSE06, which shifts its levels with depth. The alloy's order has two planes of pure Si and two of half Ge in turn, which a trend with depth will follow. The three planes beside interface 2 have no Ge.", "method": "Plane-wave PAW DFT in our DFT code, with waves that fade out about a cutoff of 510 eV and end at 561, the one k-point (¼, ¼, ¼) and 0.01 eV of Gaussian smearing. The meta-GGA r²SCAN and the screened hybrid HSE06 each relaxed all the atoms, at a fixed lattice. The learned potential PET-MAD, which knows no charge, relaxed 80 starts near this site and proposed 25 forms. Rough neutral single points, and then the relaxed states' orbitals, suggested which charges could be stable with the Fermi level between about -1.6 and 2.5 eV on HSE06's scale below. No charge past ±4 was tried, nor past ±2 in a cell that differs from the clean one only by an O atom or an added H. r²SCAN relaxed the likeliest forms, and some that were built by rule, with the charge +1, 0 or −1. In each charge that it held, it also relaxed any new form among the lowest two that another learned potential found from those forms and 32 or more distortions. That search had two rounds, whose starts and forms are counted together, repeats included. The second had more and other distortions, and handed up to twice as many forms to r²SCAN. HSE06 relaxed the lowest of them and further starts, with the charge +1, 0 or −1. Each charge's lowest state was then solved again, in every functional, with a free spin and a search for lower electronic states. A charge counts only if it stays at the defect. Its periodic images are removed by this study's own solution of Komsa and Pasquarello's model, with a Gaussian charge and a fitted dipole between layers of calculated permittivity, lined up at the far atoms. As a check, HSE06 relaxed each state again in a cell of twice the area, without that search. A layer's band edges are calculated apart, in the same functional on a k-mesh, and lined up by the potential at its inner atoms. They are the bulk material's, and lack a thin layer's confinement, though a monolayer's are those of the lone sheet. A crystal's have r²SCAN's shift from spin–orbit coupling, which nothing else has, and a glass's lie in the tails of its bands. No energy has vibrations or temperature.", "known_errors": "Against 10 measured levels of dangling bonds at Si and SiC under SiO₂, HSE06 was 0.58 eV off on average (28% of the gap). That failed our check, as it did no better between like cases than predicting no change. On Si its +1/0 levels were on average 0.31 eV too low (28%), and its 0/−1 levels 0.13 eV too high (12%). On SiC those of a C adatom over a second-layer C, which may not be the measured centre, were 2.01 eV too high (62%). Against 46 measured levels of main-group defects in bulk crystals, placed in the middle of such stacks' channels, HSE06 gave a value for 43, and was 0.13 eV off on average (7% of the gap). That missed our marks, but beat predicting no change between like cases. Against 24 measured levels of transition metals placed likewise, HSE06 was 0.18 eV off on average (13% of the gap). That passed our check. Against 9 measured levels in insulators, which are less surely assigned, HSE06 gave a value for 7, and was 0.54 eV off on average (8% of the insulator's calculated gap), mostly too low. That missed our marks, but beat predicting no change between like cases. Against 36 measured valence offsets at insulators, HSE06 was 0.73 eV off on average (36% of their size), mostly too low. That missed our marks, but beat predicting no change between like cases. HSE06's isotropic hyperfine couplings were a median of 22% from 9 measured ones. That missed our marks, but beat predicting no change between like cases. A 4×4 k-mesh moved r²SCAN's formation energies of seven defects by up to 0.03 eV (about 1%) in a stack on Si that is 12 Å wide, and a Si vacancy's by 0.18 eV (about 5%) in one of 11 Å. The search for forms had one round unless the method says two, and it can miss a lower one, above all in a glass. After one round, a harder search put some charge over 0.1 eV lower in r²SCAN in 18 of 70 random defects, by 0.55 eV on average (19% of those formation energies) and up to 1.3. After two, a third round did so in 8 of 50 others, by 0.47 eV on average (23% of those formation energies) and up to 1.0. A state with fewer than two unpaired electrons had our DFT code's light search for lower electronic states, and its standard one lowered none of 180 such states. In 139 defects, VASP's r²SCAN levels on the same structures differed by 0.02 eV on average (0.8% of the first layer's HSE06 gap).", "notes": ["In HSE06 these atoms have left their sites in the clean stack, by up to 2.2 Å: in charge +1, O154. The energies and levels of such a charge include that rearrangement.", "In charge +1 the atoms ended in different forms in HSE06 and r²SCAN, so part of their difference is one of structure.", "In HSE06's charge +1 the added atom has pushed one of the stack's own over 2 Å away. The place given is the added atom's, and the trap may lie several Å from it.", "A cell of twice the area moves HSE06's energy of charge −1 by +0.18 eV, so the values aren't converged to better than that."], "conventions": "Edges, levels and orbitals count from each functional's own valence edge of Si₀.₇₅Ge₀.₂₅, where that layer comes nearest to the defect. A formation energy has the Fermi level there, and exchanges atoms with N₂ molecules. Atoms keep their numbers in the clean stack. The near atoms' places count from the defect's centre, with z across the layers. Each is at its periodic image nearest that, so a bond may cross the cell's edge. An IAO charge is an atom's charge in our DFT code's intrinsic atomic orbitals. A distortion includes any shift of whole layers against each other, which so small a cell can exaggerate.", "band_edges_eV": {"HSE06": {"Si₀.₇₅Ge₀.₂₅": {"valence": 0.0, "conduction": 0.91}, "amorphous SiO₂": {"valence": -4.39, "conduction": 3.08}}, "HISS": {"Si₀.₇₅Ge₀.₂₅": {"valence": 0.0, "conduction": 1.17}, "amorphous SiO₂": {"valence": -4.91, "conduction": 3.64}}, "TASK": {"Si₀.₇₅Ge₀.₂₅": {"valence": 0.0, "conduction": 0.84}, "amorphous SiO₂": {"valence": -4.13, "conduction": 4.37}}, "r²SCAN": {"Si₀.₇₅Ge₀.₂₅": {"valence": 0.0, "conduction": 0.57}, "amorphous SiO₂": {"valence": -3.77, "conduction": 2.59}}, "G₀W₀ from HSE06, in the bulk crystal, on HSE06's scale, with no like correction to the defect's levels": {"known_error": "G₀W₀'s edges aren't shown to be better than the hybrids'. It has no vertex terms or vibrations, its gap of Si is 1.41 eV, or 26% over the 1.12 measured at room temperature, and a start from r²SCAN made seven crystals' gaps 6 to 15% narrower.", "Si₀.₇₅Ge₀.₂₅": {"valence": -0.55, "conduction": 0.63}}}, "lowest held charges as the Fermi level rises through the gap of Si₀.₇₅Ge₀.₂₅": {"HSE06": ["+1", "0", "−1"], "HISS": ["+1", "−1"], "TASK": ["0", "−1"], "r²SCAN": ["+1", "0", "−1"]}, "charge_transition_levels": [{"charges": "+1/0", "eV": {"HSE06": 0.45, "HISS": 0.68, "TASK": -0.07, "r²SCAN": 0.12}, "against Si₀.₇₅Ge₀.₂₅": {"in the gap": ["HSE06", "HISS", "r²SCAN"], "under the valence edge": ["TASK"]}, "in_HSE06": {"both_charges_can_be_the_lowest": true, "mass_weighted_distortion_angstrom_root_u": 11.9, "note": "The two charges differ in their bonds, so the distortion and any relaxation energy include that rebonding, which may have a barrier.", "from the edges of Si₀.₇₅Ge₀.₂₅, eV": {"over_valence": 0.45, "under_conduction": 0.46}, "from the edges of amorphous SiO₂, eV": {"over_valence": 4.84, "under_conduction": 2.64}, "at the fixed atoms of charge 0": {"vertical_level_eV": 0.05, "relaxation_energy_eV": 0.4}, "eV in a cell of twice the area": 0.39}}, {"charges": "0/−1", "eV": {"HSE06": 0.51, "HISS": 0.67, "TASK": 0.04, "r²SCAN": 0.21}, "against Si₀.₇₅Ge₀.₂₅": {"in the gap": ["HSE06", "HISS", "TASK", "r²SCAN"]}, "in_HSE06": {"both_charges_can_be_the_lowest": true, "mass_weighted_distortion_angstrom_root_u": 10.1, "note": "The two charges differ in their bonds, so the distortion and any relaxation energy include that rebonding, which may have a barrier.", "from the edges of Si₀.₇₅Ge₀.₂₅, eV": {"over_valence": 0.51, "under_conduction": 0.4}, "from the edges of amorphous SiO₂, eV": {"over_valence": 4.9, "under_conduction": 2.58}, "eV in a cell of twice the area": 0.64}}], "U = E(q+1) + E(q−1) − 2E(q), in eV, by q": {"0": {"HSE06": 0.06, "HISS": -0.01, "TASK": 0.1, "r²SCAN": 0.09}}, "charge_states": [{"charge": "+1", "formation_energy_eV": {"HSE06": -0.04, "HISS": -0.31, "r²SCAN": 0.03}, "in_HSE06": {"net_spin_moment_mu_B": 0, "atoms": [{"atom": "N209", "bonds_angstrom": {"Si10": 1.734, "Si4": 1.739, "Si1": 1.743}, "bond_angles_degrees": [95.9, 123.6, 138.9], "iao_charge": -1.1}, {"atom": "Si1", "bonds_angstrom": {"H111": 1.455, "N209": 1.743, "O154": 1.763, "Si129": 2.38}, "bond_angles_degrees": [87.1, 101.8, 102.0, 115.3, 122.8, 126.2], "iao_charge": 0.88, "iao_charge_in_the_clean_stack": 0.69}, {"atom": "Si9", "bonds_angstrom": {"O154": 1.799, "Si22": 2.309, "Si17": 2.354, "Si6": 2.388}, "bond_angles_degrees": [102.6, 102.7, 106.6, 110.5, 117.3, 117.4], "iao_charge": 0.36, "iao_charge_in_the_clean_stack": -0.16}, {"atom": "Si4", "bonds_angstrom": {"O161": 1.623, "O205": 1.636, "N209": 1.739, "Si15": 2.465}, "bond_angles_degrees": [102.7, 104.7, 105.3, 106.4, 113.8, 124.4], "iao_charge": 1.38, "iao_charge_in_the_clean_stack": 1.08}, {"atom": "Si10", "bonds_angstrom": {"N209": 1.734, "O154": 1.832, "Si19": 2.326, "Si18": 2.358}, "bond_angles_degrees": [85.2, 106.0, 109.5, 114.2, 118.1, 118.5], "iao_charge": 0.85, "iao_charge_in_the_clean_stack": -0.15}, {"atom": "Si129", "bonds_angstrom": {"O199": 1.619, "O185": 1.619, "O189": 1.634, "Si1": 2.38}, "bond_angles_degrees": [101.6, 105.7, 110.3, 110.7, 113.1, 115.1], "iao_charge": 1.47, "iao_charge_in_the_clean_stack": 1.83}, {"atom": "O154", "bonds_angstrom": {"Si1": 1.763, "Si9": 1.799, "Si10": 1.832}, "bond_angles_degrees": [91.8, 129.8, 138.4], "iao_charge": -0.8, "iao_charge_in_the_clean_stack": -0.92}], "new_bonds_angstrom": {"Si1–Si129": 2.38, "Si1–N209": 1.74, "Si4–N209": 1.74, "Si9–O154": 1.8, "Si10–O154": 1.83, "Si10–N209": 1.73}, "broken_bonds_angstrom": {"Si1–Si9": 3.33, "Si4–Si10": 3.06, "Si129–O154": 3.65}, "largest_move_of_a_host_atom_angstrom": {"within 5 Å": 2.15, "beyond": 0.23}, "included_correction_for_periodic_images_eV": 0.05, "near_atoms_angstrom": {"N209": [-0.05, -0.25, -0.17], "Si10": [-0.35, 0.31, 1.44], "Si1": [-1.33, 0.65, -0.92], "Si4": [1.01, -1.58, -0.54], "O154": [-1.65, 1.34, 0.67], "H111": [-0.91, 1.82, -1.68], "O161": [1.86, -1.08, -1.83], "O205": [0.02, -2.85, -0.85], "Si18": [1.34, 1.54, 2.53], "Si19": [-1.47, -1.33, 2.64], "O187": [0.92, 3.06, -1.33], "Si120": [2.86, 0.04, -2.45], "Si15": [2.65, -2.54, 1.04], "Si129": [-3.05, -0.23, -2.31], "O202": [2.01, 1.29, -3.05], "Si11": [-2.71, -2.66, 1.13], "Si3": [-1.17, -3.82, -0.26], "Si9": [-2.73, 2.59, 1.4], "O199": [-2.19, -1.14, -3.35], "O185": [-4.15, -1.14, -1.55], "O189": [-3.76, 1.06, -3.02], "Si17": [-1.32, 4.13, 2.5], "Si22": [-4.14, 1.32, 2.72], "Si6": [-4.24, 3.73, -0.05]}}, "change of HSE06's formation energy in a cell of twice the area, eV": 0.1, "higher_forms_without_the_electronic_search": {"HSE06": [{"eV_higher": 0.13, "net_spin_moment_mu_B": 0, "new_bonds_angstrom": {"Si1–N209": 1.74, "Si4–N209": 1.75, "Si10–N209": 1.73}, "broken_bonds_angstrom": {"Si4–Si10": 2.94}}], "r²SCAN": [{"eV_higher": 0.15, "net_spin_moment_mu_B": 0, "new_bonds_angstrom": {"Si3–N209": 1.75, "Si8–N209": 1.78, "Si11–N209": 1.73}, "broken_bonds_angstrom": {"Si3–Si11": 2.83, "Si8–Si11": 2.7}}]}}, {"charge": "0", "formation_energy_eV": {"HSE06": 0.41, "HISS": 0.37, "r²SCAN": 0.15}, "in_HSE06": {"net_spin_moment_mu_B": 1, "atoms": [{"atom": "N209", "bonds_angstrom": {"Si1": 1.743, "Si10": 1.745, "Si4": 1.749}, "bond_angles_degrees": [99.2, 112.8, 143.7], "iao_charge": -1.09}, {"atom": "Si10", "bonds_angstrom": {"N209": 1.745, "Si18": 2.297, "Si19": 2.3}, "bond_angles_degrees": [110.5, 114.9, 129.7], "iao_charge": 0.36, "iao_charge_in_the_clean_stack": -0.15}, {"atom": "Si1", "bonds_angstrom": {"H111": 1.457, "O154": 1.624, "N209": 1.743, "Si9": 2.478}, "bond_angles_degrees": [102.6, 104.3, 104.9, 108.4, 112.5, 122.5], "iao_charge": 1.06, "iao_charge_in_the_clean_stack": 0.69}], "new_bonds_angstrom": {"Si1–N209": 1.74, "Si4–N209": 1.75, "Si10–N209": 1.75}, "broken_bonds_angstrom": {"Si1–Si10": 2.91}, "largest_move_of_a_host_atom_angstrom": {"within 5 Å": 0.67, "beyond": 0.18}, "hirshfeld_spins": {"Si10": 0.39, "Si15": 0.06}, "hyperfine_couplings_MHz": [{"atom": "Si10", "isotope": "Si-29", "isotropic": -160.2, "principal_values": [-277.3, -102.5, -100.9]}, {"atom": "Si7", "isotope": "Si-29", "isotropic": -71.0, "principal_values": [-86.3, -63.9, -62.8]}, {"atom": "Si15", "isotope": "Si-29", "isotropic": -75.2, "principal_values": [-82.8, -75.0, -67.8]}, {"atom": "Si4", "isotope": "Si-29", "isotropic": -30.0, "principal_values": [-32.9, -29.9, -27.2]}], "localised_orbitals": [{"eV": 0.06, "spin": "up", "filling": 1.0, "share_on_the_near_atoms": 0.56, "largest_shares": {"Si10": 0.29, "Si15": 0.06, "Si7": 0.05, "Si19": 0.04}}], "included_correction_for_periodic_images_eV": 0.0, "near_atoms_angstrom": {"N209": [0.0, 0.0, 0.0], "Si1": [-1.34, 1.02, -0.45], "Si10": [0.21, -0.12, 1.73], "Si4": [0.93, -1.39, -0.49], "H111": [-1.0, 1.93, -1.55], "O161": [1.77, -0.94, -1.81], "O154": [-2.53, 0.09, -1.03], "O205": [-0.07, -2.65, -0.8], "Si19": [-1.46, -1.38, 2.66], "Si18": [1.48, 1.55, 2.66], "O187": [0.94, 3.08, -1.29], "Si9": [-2.52, 2.46, 1.19], "Si15": [2.59, -2.46, 1.05], "Si120": [2.82, 0.12, -2.45], "Si3": [-1.19, -3.74, -0.27], "O202": [2.03, 1.38, -3.1], "Si11": [-2.75, -2.64, 1.1]}}, "change of HSE06's formation energy in a cell of twice the area, eV": 0.05, "higher_forms_without_the_electronic_search": {"r²SCAN": [{"eV_higher": 0.07, "net_spin_moment_mu_B": 1, "new_bonds_angstrom": {"Si3–N209": 1.74, "Si8–N209": 1.78, "Si11–N209": 1.75}, "broken_bonds_angstrom": {"Si3–Si11": 2.92}}, {"eV_higher": 0.26, "net_spin_moment_mu_B": 1, "new_bonds_angstrom": {"Si1–Si129": 2.37, "Si1–N209": 1.75, "Si4–N209": 1.73, "Si9–O154": 1.66, "Si10–N209": 1.74}, "broken_bonds_angstrom": {"Si1–Si9": 3.26, "Si1–Si10": 2.98, "Si4–Si10": 2.74, "Si129–O154": 3.39}}]}}, {"charge": "−1", "formation_energy_eV": {"HSE06": 0.92, "HISS": 1.04, "r²SCAN": 0.36}, "in_HSE06": {"net_spin_moment_mu_B": 0, "atoms": [{"atom": "N209", "bonds_angstrom": {"Si4": 1.617, "Si10": 1.635}, "bond_angles_degrees": [136.8], "iao_charge": -1.19}, {"atom": "Si4", "bonds_angstrom": {"N209": 1.617, "O161": 1.66, "O205": 1.669, "Si15": 2.363}, "bond_angles_degrees": [104.0, 107.0, 107.1, 109.9, 110.1, 118.7], "iao_charge": 1.37, "iao_charge_in_the_clean_stack": 1.08}, {"atom": "Si10", "bonds_angstrom": {"N209": 1.635, "Si1": 2.316, "Si18": 2.333, "Si19": 2.39}, "bond_angles_degrees": [102.5, 104.8, 105.0, 109.2, 117.4, 118.3], "iao_charge": 0.51, "iao_charge_in_the_clean_stack": -0.15}], "new_bonds_angstrom": {"Si4–N209": 1.62, "Si10–N209": 1.64}, "broken_bonds_angstrom": {"Si4–Si10": 3.02}, "largest_move_of_a_host_atom_angstrom": {"within 5 Å": 0.82, "beyond": 0.23}, "localised_orbitals": [{"eV": -0.18, "spin": "both", "filling": 1.0, "share_on_the_near_atoms": 0.53, "largest_shares": {"N209": 0.23, "Si1": 0.05, "Si15": 0.05, "Si10": 0.05}}], "included_correction_for_periodic_images_eV": 0.07, "near_atoms_angstrom": {"N209": [0.93, -0.27, 0.02], "Si10": [-0.07, 0.34, 1.17], "Si1": [-1.64, 1.49, -0.09], "Si4": [1.32, -1.73, -0.55], "O154": [-2.36, 0.35, -1.03], "H111": [-1.14, 2.51, -1.01], "O205": [0.09, -2.83, -0.84], "Si19": [-1.33, -1.22, 2.47], "O161": [2.13, -1.41, -1.95], "Si18": [1.33, 1.56, 2.58], "O187": [1.02, 2.96, -1.25], "O202": [1.94, 1.14, -3.02], "Si120": [2.89, -0.06, -2.43], "Si11": [-2.66, -2.63, 1.1], "Si3": [-1.12, -3.79, -0.29], "Si15": [2.78, -2.72, 1.03], "Si9": [-2.91, 2.71, 1.39]}}, "change of HSE06's formation energy in a cell of twice the area, eV": 0.18, "higher_forms_without_the_electronic_search": {"r²SCAN": [{"eV_higher": 0.11, "net_spin_moment_mu_B": 0, "new_bonds_angstrom": {"Si1–N209": 1.63, "Si10–N209": 1.65}, "broken_bonds_angstrom": {"Si1–Si10": 2.95}}, {"eV_higher": 0.29, "net_spin_moment_mu_B": 0, "new_bonds_angstrom": {"Si3–N209": 1.62, "Si11–N209": 1.64}, "broken_bonds_angstrom": {"Si3–Si11": 3.04}}, {"eV_higher": 0.4, "net_spin_moment_mu_B": 0, "new_bonds_angstrom": {"Si1–N209": 1.71, "Si4–N209": 1.81, "Si10–N209": 1.76}, "broken_bonds_angstrom": {"Si1–Si10": 3.0}}, {"eV_higher": 0.46, "net_spin_moment_mu_B": 0, "new_bonds_angstrom": {"Si3–N209": 1.72, "Si8–N209": 1.8, "Si11–N209": 1.77}, "broken_bonds_angstrom": {"Si3–Si11": 3.0}}, {"eV_higher": 0.63, "net_spin_moment_mu_B": 0, "new_bonds_angstrom": {"Si1–Si129": 2.34, "Si1–N209": 1.75, "Si4–N209": 1.74, "Si9–O154": 1.71, "Si10–N209": 1.77}, "broken_bonds_angstrom": {"Si1–Si9": 3.09, "Si1–Si10": 2.83, "Si4–Si10": 3.12, "Si129–O154": 3.16}}]}}], "agreement_of_the_functionals": {"formation_energies_of_one_sign": "2 of 3"}, "run_times": ["r²SCAN relaxation in our DFT code (208 atoms): 37 s on 16 vCPUs (AMD EPYC).", "search of the defect's forms with the learned potential PET-MAD, 2 runs (209 atoms): 302 to 378 s each on 16 vCPUs (AMD EPYC).", "r²SCAN single point with a search for lower states in our DFT code (208 atoms): 97 s on 16 vCPUs (AMD EPYC).", "r²SCAN rough single points on the proposed forms in our DFT code, 7 runs (209 atoms): 31 to 107 s each on 16 vCPUs (AMD EPYC 9755, Intel Xeon 6975P-C).", "r²SCAN relaxation in our DFT code, 24 runs (208 to 209 atoms): 11 to 33 s each on one H100.", "relaxations with a learned potential, and not DFT, 6 runs (209 atoms): 6 to 16 s each on one shared H100.", "r²SCAN single point with a search for lower states in our DFT code, 3 runs (209 atoms): 11 to 12 s each on one H100.", "HSE06 relaxation in our DFT code (208 atoms): 221 s on 16 vCPUs (AMD EPYC).", "HSE06 single point with a search for lower states in our DFT code, 5 runs (208 to 209 atoms): 29 to 34 s each on one H100.", "HSE06 relaxation in our DFT code, 8 runs (209 to 417 atoms): 14 to 50 s each on one H100.", "HISS single point with a search for lower states in our DFT code, 3 runs (209 atoms): 45 to 47 s each on one H100.", "HISS single point with a search for lower states in our DFT code (208 atoms): 58 s on one H200.", "TASK single point with a search for lower states in our DFT code, 3 runs (209 atoms): 11 to 13 s each on one H100.", "TASK single point with a search for lower states in our DFT code (208 atoms): 91 s on 16 vCPUs (AMD EPYC).", "HSE06 relaxation in our DFT code (416 atoms): 40 s on one H200."]}